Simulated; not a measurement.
{"formula": "Rb2SnTe3O12", "space_group": "R-3m", "property": "Mössbauer parameters", "of": {"nucleus": "119Sn"}, "method": {"name": "r²SCAN", "program": "dft", "known_error": "In our tests its isomer shifts missed 27 measured ones by 0.12 mm/s on average, and its splittings were typically a quarter off, and too large for tin(II)."}, "notes": ["The parameters are for atoms at rest. Velocities are for the γ ray of 23.87 keV. The splitting has the sign of eQVzz, for the excited level's tabulated quadrupole moment Q of −132 mb (Stone, IAEA, INDC(NDS)-0833, 2021).", "The isomer shift is against CaSnO₃ or SnO₂, from the density at the nucleus by a straight line that is fitted to the measured shifts of 27 sites. How well it ranks similar crystals hasn't been tested.", "Spin–orbit coupling is left out, which can move the gradients at and beside Sn and Te. In our tests it moved some heavy elements' by next to nothing, and Bi's in Bi₂Se₃ by over half.", "The remaining notes are on the crystal's structure and ground state.", "The gap of an oxide of Zn, Cd, In or tetravalent Sn in r²SCAN is often half the real one."], "structure": {"cell": {"a": 7.232, "c": 17.615}, "sites": [["Rb", "6c", 0, 0, 0.3741], ["Sn", "3a", 0, 0, 0], ["Te", "9d", 0.5, 0, 0.5], ["O", "18h", 0.1312, 0.8688, 0.1877], ["O", "18h", 0.1378, 0.8622, 0.9378]], "relaxed_in": "r²SCAN", "starting_structure": "a guess, made by putting other elements into another crystal's structure, and relaxing or resizing it with learned potentials"}, "values": {"sites": {"Sn": {"isomer_shift_mm_per_s": -0.07, "quadrupole_splitting_mm_per_s": 0.11, "Vzz_1e21_V_per_m2": -1.36, "asymmetry": 0, "Vzz_axis": "along c"}}}, "ground_state": {"method": "r²SCAN", "program": "dft", "energy_above_hull_meV_per_atom": 0, "magnetic_order": "none"}, "notes_on_the_results": {"notes": ["By Löwdin's projections, Sn's valence shell holds 0.78 s and 1.47 p electrons, of which the p orbital along the axis of Vzz holds 0.50 electrons, and the two across it 0.48 each on average. These counts move charge from anions to cations, so they compare only between sites with like neighbours, and to about 0.03 electron. In our tests an imbalance of under 0.2 electron followed the gradient poorly. In a few test crystals an s electron was worth about +3.6 mm/s of shift, and a p electron −0.4."]}, "run_times": {"this_property": ["r²SCAN single point with electric field gradients (18 atoms, 5×5×5 k-mesh): 7 s on 4 vCPUs (AMD EPYC).", "r²SCAN single point (18 atoms, 5×5×5 k-mesh): 11 s on 4 vCPUs (AMD EPYC).", "Together these used 72 vCPU-seconds."]}}